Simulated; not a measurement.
{"formula": "K3NaAg2Sb2", "space_group": "Pm", "property": "electric field gradients and quadrupole couplings", "method": {"name": "r²SCAN+rVV10", "program": "dft", "known_error": "In our tests on 74 crystals, 83 quadrupole couplings of various elements lay typically 10% from the measured ones, and within 25% four times in five, though small ones can be far off."}, "notes": ["The gradients are for atoms at rest. Vzz is the tensor's principal value of largest size. A coupling is the size of eQVzz/h, for the isotope's tabulated quadrupole moment Q (Stone, IAEA, INDC(NDS)-0833, 2021). A site's number counts its element's sites in the structure's order.", "Spin–orbit coupling is left out, which can move the gradients at and beside Sb. In our tests it moved some heavy elements' by next to nothing, and Bi's in Bi₂Se₃ by over half.", "The remaining notes are on the crystal's structure and ground state.", "The gap in r²SCAN+rVV10 is typically 20 to 30% too narrow, by our tests."], "structure": {"cell": {"a": 6.313, "b": 6.03, "c": 6.78, "beta": 102.11}, "sites": [["K", "1a", 0, 0, 0], ["K", "1a", 0.3673, 0, 0.6694], ["K", "1b", 0.0905, 0.5, 0.358], ["Na", "1b", 0.7301, 0.5, 0.6848], ["Ag", "2c", 0.5457, 0.248, 0.189], ["Sb", "1a", 0.8155, 0, 0.4635], ["Sb", "1b", 0.2978, 0.5, 0.9027]], "relaxed_in": "r²SCAN+rVV10", "starting_structure": "a calculated one from the Open Quantum Materials Database"}, "values": {"sites": {"K1": {"Vzz_1e21_V_per_m2": -1.19, "asymmetry": 0.19, "isotope": "39K", "quadrupole_coupling_size_MHz": 1.74, "highest_NQR_line_MHz": 0.873}, "K2": {"Vzz_1e21_V_per_m2": 1.06, "asymmetry": 0.78, "isotope": "39K", "quadrupole_coupling_size_MHz": 1.54, "highest_NQR_line_MHz": 0.844}, "K3": {"Vzz_1e21_V_per_m2": -1.23, "asymmetry": 0.44, "isotope": "39K", "quadrupole_coupling_size_MHz": 1.8, "highest_NQR_line_MHz": 0.929}, "Na": {"Vzz_1e21_V_per_m2": 0.43, "asymmetry": 0.45, "isotope": "23Na", "quadrupole_coupling_size_MHz": 1.09, "highest_NQR_line_MHz": 0.561}, "Ag": {"Vzz_1e21_V_per_m2": -18.5, "asymmetry": 0.25}, "Sb1": {"Vzz_1e21_V_per_m2": -12.5, "asymmetry": 0.09, "Vzz_axis": "at 89° to its shortest bond (to Ag)", "isotope": "121Sb", "quadrupole_coupling_size_MHz": 164, "highest_NQR_line_MHz": 49.1}, "Sb2": {"Vzz_1e21_V_per_m2": 9.03, "asymmetry": 0.04, "Vzz_axis": "at 37° to its shortest bond (to Ag)", "isotope": "121Sb", "quadrupole_coupling_size_MHz": 119, "highest_NQR_line_MHz": 35.6}}}, "ground_state": {"method": "r²SCAN+rVV10", "program": "dft", "energy_above_hull_meV_per_atom": 15, "magnetic_order": "none"}, "notes_on_the_results": {"notes": ["By Löwdin's projections, Sb1's p orbital along the axis of Vzz holds 1.63 electrons, and the two across it 1.45 each on average; Sb2's p orbital along the axis of Vzz holds 1.43 electrons, and the two across it 1.55 each on average. These counts move charge from anions to cations, so they compare only between sites with like neighbours, and to about 0.03 electron. In our tests an imbalance of under 0.2 electron followed the gradient poorly."]}, "run_times": {"this_property": ["r²SCAN+rVV10 single point with electric field gradients (8 atoms, 150 k-points): 34 s on 4 vCPUs (Intel Xeon).", "r²SCAN+rVV10 single point (8 atoms, 150 k-points): 46 s on 4 vCPUs (Intel Xeon).", "Together these used 5.3 vCPU-minutes."]}}